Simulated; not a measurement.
{"formula": "SrBi2F11", "space_group": "Ibam", "property": "Bader charges", "method": {"name": "r²SCAN, with Bader's analysis of the density", "program": "our DFT code", "known_error": "In our tests on over 100 crystals, our DFT code's and VASP's mean charges of an element differed by 0.01 e in the median, and by about 0.3 e at most, in perchlorates, where our DFT code's match a calculation with all the electrons."}, "notes": ["A Bader charge is not an oxidation state: in a salt it's usually smaller, and in an alloy it also counts how the atoms share the space.", "Our own script averages the atoms' charges, and gives any maximum of the density on a bond between two like atoms of a non-metal or metalloid to those atoms.", "Electrons between the atoms, as in an electride, count as an atom's unless the density has a maximum there.", "The values leave out spin–orbit coupling."], "caution": "The crystal's structure or ground state is in some doubt; see the notes after the results.", "structure": {"cell": {"a": 8.121, "b": 10.342, "c": 11.325}, "sites": [["Sr", "4a", 0, 0, 0.25], ["Bi", "8j", 0.1398, 0.3194, 0], ["F", "4d", 0.5, 0, 0], ["F", "8j", 0.1301, 0.7178, 0], ["F", "16k", 0.1028, 0.1887, 0.1349], ["F", "16k", 0.2387, 0.0737, 0.3729]], "relaxed_in": "r²SCAN", "starting_structure": "a calculated one from the Alexandria database"}, "values": {"mean_charges_e": {"Sr": 1.78, "Bi": 2.84, "F": -0.68}, "mean_basin_volumes_Å3": {"Sr": 16.5, "Bi": 12.7, "F": 15.8}}, "ground_state": {"method": "r²SCAN", "program": "our DFT code", "energy_above_hull_meV_per_atom": 55, "magnetic_order": "none"}, "notes_on_the_results": {"notes": ["The basins leave out 9% of the cell, where the density is under 0.001 electrons per bohr³.", "The remaining notes are on the crystal's structure and ground state.", "The ground state's Fermi level lies about 0.7 eV above a gap of about 1.5 eV, with 2 electrons between them for every 28 atoms.", "By the formula's charges, its Bi has a partly filled s shell, so in the real crystal those ions may split into two valences and open a gap. In our tests BaBiO₃, SrBiO₃ and BiO₂ were metals with one Bi site, but had gaps in lower forms with two."]}, "run_times": {"this_property": ["Our DFT code, r²SCAN single point with Bader charges (28 atoms, 192 k-points): 25 s on 16 vCPUs (AMD EPYC)."]}}